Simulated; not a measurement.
{"material": "amorphous Ge₀.₆Sc₀.₄O₁.₈ on GaN", "family": "amorphous insulators on GaN and silicon carbide", "design": {"channel": "GaN", "host": "Ge", "guest": "Sc", "share": 0.4, "nitrogen": 0}, "what": "one cell of amorphous Ge₀.₆Sc₀.₄O₁.₈", "formula": "Sc16Ge24O72", "method": "Quenched from the melt with the learned potential PET-MAD, which also gave the vibrations, and relaxed with its cell in r²SCAN (our DFT code). The gap with vibrations is from one snapshot, so its difference from the gap at rest is noisy. A gap is at Γ. It passes over one filled level for every 20 anions, and up to as many empty ones that are spread over fewer than ten atoms. The optical permittivity is from r²SCAN in VASP.", "check_against_measurements": {"summary": "Barriers for holes were compared with 18 photoemission values from three groups, mostly of simple oxides on GaN. A change of insulator within one group's values was 0.63 eV off, against 1.03 eV for predicting no change, but among the metal oxides alone it was hardly better than predicting no change. Barriers for electrons failed the same check (1.6 eV off, no better than no change), and oxynitrides, the interface's own dipole and the other properties are unchecked.", "properties": {"barrier for holes": {"bar": "missed, with an error in a change of 0.63 eV, where 0.5 was allowed and predicting no change gives 1.03", "least_change_taken_as_resolved": "0.65 eV"}}, "failed": {"barrier for electrons": "an error in a change of 1.63 eV, against a bar of 0.50 and 1.60 for predicting no change"}}, "known_limit": "Against 12 measured cases on GaN and SiC, ten of this method's conduction edges were within about 0.8 eV, as often high as low. MgO's was about 3 eV too low, and that of an oxide of Al and Ti 1.5 eV too high. So a change in the barrier for electrons between insulators was no better than predicting none.", "caveats": ["By our own rule, a cell is partly crystallised if its cations' strongest Bragg peak is over half a perfect crystal's. Glassy ones have 0.15 to 0.4 of it, and some lie between.", "The hybrid's gaps of these glasses can miss those of real films by about 2 eV either way. Silica's is 9.9 eV against a measured 8.9 (Afanas'ev and Stesmans, 2000), and MgO's barriers on GaN are 2.3 eV for holes and 0.1 for electrons, against a measured 1.2 and 2.8 (Supardan and colleagues, 2019)."], "quench_ps": 14.1, "partly_crystallised": false, "density_g_cm3": 3.905, "optical_permittivity_zz": 3.214, "gap_ev": {"r2scan": 3.777, "hse06": 4.868, "dielectric_dependent_pbe0": 6.215, "dielectric_dependent_pbe0_with_vibrations": 6.037}, "cations": {"Ge": {"anions_around": 4.5, "median_bond_angstrom": 1.788}, "Sc": {"anions_around": 5.875, "median_bond_angstrom": 2.142}}, "largest_force_left_ev_angstrom": 0.062, "structure_from_learned_potential": {"lattice_angstrom": [[11.56, 0.0, 0.0], [0.0, 11.56, 0.0], [0.0, 0.0, 11.56]], "sites_fractional": [["O", 0.7217, 0.3887, 0.1727], ["O", 0.6265, 0.5119, 0.9163], ["O", 0.2672, 0.1828, 0.7839], ["Sc", 0.5878, 0.1555, 0.7481], ["Ge", 0.5687, 0.0775, 0.0145], ["O", 0.3746, 0.8401, 0.0382], ["O", 0.4791, 0.1154, 0.356], ["Ge", 0.5486, 0.4444, 0.8023], ["Ge", 0.5736, 0.7137, 0.2822], ["O", 0.8198, 0.4348, 0.3658], ["Ge", 0.2462, 0.3096, 0.1191], ["O", 0.4836, 0.3262, 0.2197], ["O", 0.8564, 0.6705, 0.3198], ["Ge", 0.9091, 0.1501, 0.334], ["Ge", 0.5099, 0.7895, 0.0293], ["Ge", 0.7182, 0.9155, 0.8832], ["Sc", 0.1277, 0.7359, 0.4457], ["O", 0.6088, 0.1034, 0.5438], ["Ge", 0.2533, 0.8245, 0.6783], ["O", 0.4128, 0.8264, 0.7089], ["O", 0.5406, 0.7244, 0.8935], ["O", 0.1055, 0.795, 0.6208], ["Sc", 0.0553, 0.4812, 0.0587], ["Sc", 0.6093, 0.406, 0.3029], ["O", 0.6355, 0.6753, 0.7164], ["O", 0.3429, 0.2976, 0.0003], ["O", 0.9225, 0.4244, 0.6794], ["Ge", 0.4988, 0.2041, 0.4819], ["O", 0.6644, 0.7628, 0.5062], ["O", 0.0544, 0.1069, 0.3545], ["O", 0.6549, 0.4457, 0.6857], ["O", 0.839, 0.1943, 0.4608], ["O", 0.9038, 0.4062, 0.0596], ["O", 0.4419, 0.7554, 0.3447], ["O", 0.5222, 0.3013, 0.8212], ["Sc", 0.1925, 0.2081, 0.4012], ["Sc", 0.8139, 0.8575, 0.342], ["O", 0.4672, 0.0965, 0.8924], ["O", 0.7791, 0.304, 0.8513], ["O", 0.6023, 0.5805, 0.3576], ["O", 0.114, 0.5606, 0.6907], ["Ge", 0.8857, 0.558, 0.4251], ["O", 0.2886, 0.8072, 0.5219], ["O", 0.5827, 0.3272, 0.4526], ["O", 0.6656, 0.8293, 0.275], ["O", 0.6632, 0.9072, 0.7371], ["Sc", 0.2448, 0.5142, 0.7678], ["Ge", 0.1383, 0.087, 0.7235], ["O", 0.9909, 0.503, 0.2358], ["O", 0.4482, 0.1763, 0.6367], ["Sc", 0.2348, 0.9268, 0.0828], ["O", 0.183, 0.1654, 0.5934], ["O", 0.4647, 0.6363, 0.5772], ["O", 0.051, 0.0084, 0.0865], ["O", 0.1306, 0.809, 0.9945], ["Ge", 0.7582, 0.1025, 0.5466], ["Ge", 0.3783, 0.695, 0.4661], ["O", 0.796, 0.9522, 0.5288], ["Ge", 0.4423, 0.1832, 0.227], ["O", 0.0588, 0.1362, 0.8503], ["O", 0.8653, 0.7815, 0.6597], ["Sc", 0.639, 0.5885, 0.5415], ["O", 0.2095, 0.4483, 0.1642], ["O", 0.9713, 0.6434, 0.0628], ["O", 0.4473, 0.0778, 0.1168], ["O", 0.6067, 0.9178, 0.0076], ["O", 0.2035, 0.9206, 0.2452], ["O", 0.3468, 0.2606, 0.4768], ["O", 0.0281, 0.5838, 0.468], ["O", 0.9949, 0.0471, 0.6728], ["Ge", 0.9721, 0.6794, 0.2112], ["Ge", 0.0598, 0.1379, 0.008], ["Ge", 0.3334, 0.1664, 0.9202], ["Sc", 0.0436, 0.9521, 0.2602], ["O", 0.5508, 0.6859, 0.1318], ["O", 0.8092, 0.5825, 0.5516], ["Ge", 0.7281, 0.8306, 0.6217], ["Sc", 0.7786, 0.2818, 0.0276], ["O", 0.4356, 0.5507, 0.7818], ["Ge", 0.6936, 0.6421, 0.8648], ["O", 0.7656, 0.1472, 0.6899], ["Ge", 0.4797, 0.6969, 0.7405], ["O", 0.1079, 0.2781, 0.0576], ["O", 0.9964, 0.7201, 0.8403], ["O", 0.8544, 0.0172, 0.2899], ["Ge", 0.7984, 0.4202, 0.7562], ["Sc", 0.974, 0.8987, 0.5899], ["O", 0.8678, 0.9495, 0.8911], ["Ge", 0.3112, 0.2477, 0.6348], ["O", 0.2828, 0.2096, 0.2308], ["O", 0.928, 0.8272, 0.181], ["O", 0.2648, 0.604, 0.4263], ["O", 0.9062, 0.1681, 0.9922], ["O", 0.9968, 0.8575, 0.4186], ["O", 0.109, 0.6842, 0.275], ["O", 0.2228, 0.9606, 0.7399], ["Sc", 0.9561, 0.6065, 0.6872], ["O", 0.1242, 0.3504, 0.3881], ["O", 0.7601, 0.765, 0.9292], ["O", 0.8199, 0.5649, 0.8171], ["Ge", 0.8687, 0.4026, 0.2174], ["Sc", 0.9478, 0.8159, 0.9889], ["Ge", 0.1353, 0.6965, 0.892], ["O", 0.651, 0.1777, 0.0849], ["O", 0.907, 0.2532, 0.2263], ["O", 0.3053, 0.3863, 0.681], ["Sc", 0.8789, 0.1199, 0.8239], ["O", 0.2524, 0.7124, 0.7922], ["O", 0.2298, 0.0872, 0.9967], ["O", 0.6808, 0.0722, 0.885], ["O", 0.1631, 0.5503, 0.9313], ["Sc", 0.1525, 0.503, 0.3327]]}, "structure_after_r2scan": {"lattice_angstrom": [[11.802, -0.08, 0.023], [-0.08, 11.544, 0.106], [0.023, 0.106, 11.284]], "sites_fractional": [["O", 0.7239, 0.3935, 0.1445], ["O", 0.6122, 0.5206, 0.9275], ["O", 0.2862, 0.1814, 0.7841], ["Sc", 0.6081, 0.1856, 0.77], ["Ge", 0.5727, 0.0705, 0.026], ["O", 0.3667, 0.8444, 0.0366], ["O", 0.5135, 0.1357, 0.3638], ["Ge", 0.5296, 0.4469, 0.8233], ["Ge", 0.5752, 0.7126, 0.2708], ["O", 0.7981, 0.4315, 0.3482], ["Ge", 0.2504, 0.3168, 0.1338], ["O", 0.4865, 0.3297, 0.21], ["O", 0.849, 0.6703, 0.3203], ["Ge", 0.9066, 0.1522, 0.3355], ["Ge", 0.4976, 0.7897, 0.0224], ["Ge", 0.7162, 0.9141, 0.8862], ["Sc", 0.1552, 0.7908, 0.4019], ["O", 0.6303, 0.1396, 0.5634], ["Ge", 0.2621, 0.8302, 0.6654], ["O", 0.415, 0.8247, 0.7036], ["O", 0.5365, 0.73, 0.8845], ["O", 0.1247, 0.8096, 0.5938], ["Sc", 0.061, 0.4794, 0.0658], ["Sc", 0.6153, 0.4127, 0.2771], ["O", 0.6358, 0.676, 0.7072], ["O", 0.3396, 0.3079, 0.0088], ["O", 0.8954, 0.4084, 0.6872], ["Ge", 0.5142, 0.2241, 0.4924], ["O", 0.6778, 0.7867, 0.485], ["O", 0.0517, 0.1164, 0.344], ["O", 0.6307, 0.4332, 0.6987], ["O", 0.8504, 0.1998, 0.4678], ["O", 0.9141, 0.3974, 0.0483], ["O", 0.4481, 0.7587, 0.3337], ["O", 0.495, 0.3069, 0.8512], ["Sc", 0.1943, 0.2061, 0.4077], ["Sc", 0.7956, 0.8561, 0.3604], ["O", 0.4776, 0.1022, 0.9026], ["O", 0.7311, 0.3039, 0.8629], ["O", 0.5968, 0.5763, 0.3427], ["O", 0.1007, 0.541, 0.6966], ["Ge", 0.8597, 0.5491, 0.4232], ["O", 0.3121, 0.8314, 0.5075], ["O", 0.577, 0.3639, 0.4568], ["O", 0.6736, 0.8216, 0.252], ["O", 0.6754, 0.8995, 0.7358], ["Sc", 0.2395, 0.5148, 0.7645], ["Ge", 0.1563, 0.0802, 0.7245], ["O", 0.9848, 0.4937, 0.2422], ["O", 0.4704, 0.2107, 0.6494], ["Sc", 0.2269, 0.9242, 0.0835], ["O", 0.1969, 0.1614, 0.5942], ["O", 0.4674, 0.6366, 0.5668], ["O", 0.0644, 0.0159, 0.086], ["O", 0.1263, 0.811, 0.9862], ["Ge", 0.7734, 0.1058, 0.5613], ["Ge", 0.3804, 0.7044, 0.4591], ["O", 0.8099, 0.9598, 0.5395], ["Ge", 0.4493, 0.1863, 0.2341], ["O", 0.0804, 0.1429, 0.8448], ["O", 0.8663, 0.759, 0.645], ["Sc", 0.6084, 0.5273, 0.5299], ["O", 0.2068, 0.4514, 0.1799], ["O", 0.9674, 0.6353, 0.065], ["O", 0.4532, 0.0753, 0.1305], ["O", 0.6002, 0.9115, 0.011], ["O", 0.1829, 0.9013, 0.2592], ["O", 0.3582, 0.2529, 0.4775], ["O", 0.9938, 0.5578, 0.4842], ["O", 0.0159, 0.027, 0.6802], ["Ge", 0.9636, 0.6809, 0.2135], ["Ge", 0.0774, 0.1459, 0.0049], ["Ge", 0.3493, 0.1782, 0.9261], ["Sc", 0.0209, 0.9591, 0.2512], ["O", 0.5375, 0.6812, 0.1222], ["O", 0.7688, 0.5628, 0.543], ["Ge", 0.7273, 0.8072, 0.625], ["Sc", 0.7881, 0.2604, 0.031], ["O", 0.4289, 0.5553, 0.7809], ["Ge", 0.6841, 0.6437, 0.8657], ["O", 0.7909, 0.1487, 0.7067], ["Ge", 0.4819, 0.6968, 0.7301], ["O", 0.1151, 0.2798, 0.0705], ["O", 0.9964, 0.7123, 0.8306], ["O", 0.8522, 0.0173, 0.2935], ["Ge", 0.7749, 0.4174, 0.7673], ["Sc", 0.9761, 0.8848, 0.5861], ["O", 0.8663, 0.9392, 0.8937], ["Ge", 0.3234, 0.2517, 0.6381], ["O", 0.2922, 0.2091, 0.242], ["O", 0.9303, 0.8265, 0.1678], ["O", 0.2565, 0.6268, 0.4266], ["O", 0.9246, 0.1672, 0.9787], ["O", 0.9918, 0.8598, 0.4093], ["O", 0.0957, 0.6765, 0.2808], ["O", 0.2389, 0.9573, 0.7454], ["Sc", 0.9483, 0.5824, 0.6756], ["O", 0.1333, 0.35, 0.4048], ["O", 0.7541, 0.7607, 0.9333], ["O", 0.8037, 0.5616, 0.8184], ["Ge", 0.8652, 0.4028, 0.2036], ["Sc", 0.9404, 0.7971, 0.9795], ["Ge", 0.134, 0.6979, 0.8832], ["O", 0.6614, 0.1627, 0.1007], ["O", 0.8854, 0.2491, 0.2192], ["O", 0.3009, 0.3922, 0.6722], ["Sc", 0.9097, 0.0946, 0.8174], ["O", 0.2445, 0.7097, 0.775], ["O", 0.2432, 0.0918, 0.0004], ["O", 0.6821, 0.0678, 0.8934], ["O", 0.1653, 0.5554, 0.9349], ["Sc", 0.1318, 0.5107, 0.3626]]}, "run_times": ["r²SCAN and HSE06 on the channel's crystal in our DFT code (4 atoms): 11 s on 16 vCPUs (Intel Xeon).", "melt, quench and vibrations of the glass with PET-MAD, 6 runs (112 atoms): 1,187 to 1,273 s each on 4 vCPUs (Intel Xeon).", "r²SCAN relaxation of the glass in our DFT code, 6 runs (112 atoms): 120 to 561 s each on 16 vCPUs (AMD EPYC).", "levels of the glass in our DFT code, once with HSE06 and twice with dielectric-dependent PBE0, 6 runs (112 atoms): 342 to 912 s each on 16 vCPUs (AMD EPYC, Intel Xeon).", "melt and quench of the insulator on the channel with PET-MAD, 10 runs (289 atoms): 806 to 1,917 s each on 16 vCPUs (AMD EPYC, Intel Xeon).", "r²SCAN relaxation of the stack in our DFT code, 10 runs (379 atoms): 399 to 1,621 s each on 16 vCPUs (AMD EPYC, Intel Xeon)."]}